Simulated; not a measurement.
{"formula": "La3Zn3In2", "space_group": "Cmcm", "property": "electric field gradients and quadrupole couplings", "method": {"name": "r²SCAN", "program": "dft", "known_error": "In our tests on 74 crystals, 83 quadrupole couplings of various elements lay typically 10% from the measured ones, and within 25% four times in five, though small ones can be far off."}, "notes": ["The gradients are for atoms at rest. Vzz is the tensor's principal value of largest size. A coupling is the size of eQVzz/h, for the isotope's tabulated quadrupole moment Q (Stone, IAEA, INDC(NDS)-0833, 2021). A site's number counts its element's sites in the structure's order.", "Spin–orbit coupling is left out, which can move the gradients at and beside In. In our tests it moved some heavy elements' by next to nothing, and Bi's in Bi₂Se₃ by over half."], "caution": "Some of these results are doubtful; see the notes after them.", "structure": {"cell": {"a": 4.733, "b": 11.248, "c": 15.609}, "sites": [["La", "4c", 0, 0.1168, 0.25], ["La", "8f", 0, 0.4035, 0.1085], ["Zn", "4c", 0, 0.8307, 0.25], ["Zn", "8f", 0, 0.1081, 0.0327], ["In", "8f", 0, 0.3, 0.5982]], "relaxed_in": "r²SCAN", "starting_structure": "a guess, made by putting other elements into a known structure and scaling its cell"}, "values": {"sites": {"La1": {"Vzz_1e21_V_per_m2": 7.89, "asymmetry": 0.2, "isotope": "139La", "quadrupole_coupling_size_MHz": 39.3, "highest_NQR_line_MHz": 8.39}, "La2": {"Vzz_1e21_V_per_m2": 6.53, "asymmetry": 0.08, "isotope": "139La", "quadrupole_coupling_size_MHz": 32.5, "highest_NQR_line_MHz": 6.97}, "Zn1": {"Vzz_1e21_V_per_m2": -0.53, "asymmetry": 0.98, "isotope": "67Zn", "quadrupole_coupling_size_MHz": 1.56, "highest_NQR_line_MHz": 0.413}, "Zn2": {"Vzz_1e21_V_per_m2": 1.46, "asymmetry": 0.83, "isotope": "67Zn", "quadrupole_coupling_size_MHz": 4.32, "highest_NQR_line_MHz": 1.17}, "In": {"Vzz_1e21_V_per_m2": 4.35, "asymmetry": 0.44, "Vzz_axis": "at 74° to its shortest bond (to Zn)", "isotope": "115In", "quadrupole_coupling_size_MHz": 81.2, "highest_NQR_line_MHz": 13.3}}}, "ground_state": {"method": "r²SCAN", "program": "dft", "energy_above_hull_meV_per_atom": 48, "magnetic_order": "none"}, "notes_on_the_results": {"notes": ["By Löwdin's projections, In's p orbital along the axis of Vzz holds 0.93 electrons, and the two across it 0.99 each on average. These counts move charge from anions to cations, so they compare only between sites with like neighbours, and to about 0.03 electron. In our tests an imbalance of under 0.2 electron followed the gradient poorly.", "At La1, La2, Zn1 and Zn2, a coarser mesh of k-points may change the gradient by up to a quarter, or by 0.04 × 10²¹ V/m² where it is small.", "Where the asymmetry is near 1, Vzz's sign and axis say little."]}, "run_times": {"this_property": ["r²SCAN single point with electric field gradients, 2 runs (16 atoms): 19 s (288 k-points) and 31 s (480 k-points) on 16 vCPUs (AMD EPYC).", "r²SCAN single point (16 atoms, 288 k-points): 31 s on 16 vCPUs (AMD EPYC).", "Together these used 22 vCPU-minutes."]}}